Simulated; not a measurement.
{"formula": "LaCoAl6", "space_group": "P4/mmm", "property": "orbital make-up of the electronic states", "method": {"name": "r²SCAN, with Löwdin's projections of the states", "program": "our DFT code", "known_error": "In our tests on 61 crystals, our DFT code and VASP agreed within 0.05 eV on a centre and 1 point on a share nine times in ten, but another choice of orbitals often changes a share by 10 to 60% of itself, and typically moves a centre by 0.1 eV, or by 0.3 for an early metal's d and 0.7 for a metal's p."}, "notes": ["Our DFT code projects the states on free atoms' orbitals, made orthogonal by Löwdin's method, and our own script averages over energy, so counts and shares are approximate.", "A shell's centre is the mean energy of the middle 80% of its filled states, over all its element's atoms, and its marks are the means around their 10% and 90% points. Its count includes its share of the bonds, so a formally empty shell has one too.", "Energies are from the Fermi level, and states are counted down to −12 eV, or −17 for La 5d and Al 3p. A shell may have gaps between its marks, so its centre is a mean and needn't be a level. Weight in a distant band can pull a mark far out, and the centre too.", "Densities of states are of both spins, and are converged to about 5%, except beside narrow peaks and in dips. Those at the Fermi level are averaged over about 0.1 eV, so beside a steep edge they take in its tail.", "The rest of the states lies in shells that aren't named, such as most elements' outer s, or in no orbital, as between the atoms. Most metals' empty p shells aren't projected on, so their neighbours' counts and shares take in part of that weight.", "The d shell of La is wide enough to take in part of the neighbours' states, so its weight in the filled states and at the Fermi level can be too high.", "The f shell of La is empty in the free atom, so its count is mixed in from other states, and its weight in the filled states and at the Fermi level depends much on the projection.", "The remaining notes are on the crystal's structure and ground state.", "r²SCAN puts the magnetic metals Cr, Fe and Co too low in energy beside many of their compounds, so one that has been made can seem unstable, most of all where that element is among its competing phases."], "structure": {"cell": {"a": 4.204, "c": 8.38}, "sites": [["La", "1a", 0, 0, 0], ["Co", "1b", 0, 0, 0.5], ["Al", "2h", 0.5, 0.5, 0.1499], ["Al", "4i", 0, 0.5, 0.3452]], "relaxed_in": "r²SCAN", "starting_structure": "a calculated one from the Alexandria database"}, "values": {"filled_shells": {"La 5d": {"electrons_per_atom": 2.3, "centre_eV": -2.25, "lower_mark_eV": -6.0, "upper_mark_eV": -0.5}, "La 4f": {"electrons_per_atom": 0.2, "centre_eV": -1.35, "lower_mark_eV": -4.2, "upper_mark_eV": -0.2}, "Co 3d": {"electrons_per_atom": 8.1, "centre_eV": -1.38, "lower_mark_eV": -2.8, "upper_mark_eV": -0.5}, "Al 3p": {"electrons_per_atom": 2.1, "centre_eV": -3.19, "lower_mark_eV": -7.2, "upper_mark_eV": -0.7}}, "states_at_the_fermi_level_per_eV_per_atom": 0.39, "mean_states_per_eV_per_atom_in_ranges_from_the_fermi_level": {"−1.5 to 0 eV": 0.82, "−0.3 to 0 eV": 0.45, "0 to 0.3 eV": 0.33, "0 to 1.5 eV": 0.34}, "shares_at_the_fermi_level_percent": {"Al 3p": 52, "Co 3d": 24, "La 5d": 13, "La 4f": 3, "the rest": 8}, "states_at_the_fermi_level_per_eV_per_atom_of_its_element": {"La 5d": 0.42, "La 4f": 0.1, "Co 3d": 0.74, "Al 3p": 0.27}}, "ground_state": {"method": "r²SCAN", "program": "our DFT code", "energy_above_hull_meV_per_atom": 59, "magnetic_order": "none"}, "notes_on_the_results": {"notes": ["Within 1.5 eV of the Fermi level the density of states, per eV and atom and averaged over about 0.1 eV, is highest (1.57) at −1.15 eV. It stays above half of that from −1.38 to −0.78 eV. Within 1.5 eV of the Fermi level it is lowest (0.18) at +0.70 eV."]}, "run_times": {"this_property": ["Our DFT code, r²SCAN single point with density of states (8 atoms, 405 k-points, 2,048-point k-mesh for the density of states): 10 s on 16 vCPUs (AMD EPYC)."]}}